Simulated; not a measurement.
{"formula": "NbB", "space_group": "Cmcm", "property": "relaxed structure and ground state", "method": {"name": "vdW-DF-cx", "program": "VASP 6.6.1", "in_general": "The crystal is relaxed with density functional theory in VASP, a plane-wave PAW code, using vdW-DF-cx, a nonlocal van der Waals functional, with spin. DFT starts from a learned potential's guess (PET-MAD or PET-OMat) where that lies near the starting structure, and from the starting structure too where the guess goes far. A few collinear magnetic orders are tried wherever a moment survives, and the relaxation keeps the starting symmetry unless such an order lowers it. All this is at 0 K, for perfectly ordered crystals, without zero-point energy, spin–orbit coupling or a Hubbard U. VASP gives the energies, forces and stresses, and our own optimiser moves the atoms and the cell, with the stress corrected for the finite cutoff."}, "structure": {"cell": {"a": 3.289, "b": 8.707, "c": 3.161}, "sites": [["Nb", "4c", 0, 0.1457, 0.25], ["B", "4c", 0, 0.4407, 0.25]], "relaxed_in": "vdW-DF-cx", "starting_structure": "a measured one from the Crystallography Open Database", "before_relaxation": {"space_group": "Cmcm", "cell": {"a": 3.298, "b": 8.724, "c": 3.166}, "sites": [["Nb", "4c", 0, 0.146, 0.25], ["B", "4c", 0, 0.444, 0.25]]}}, "values": {"volume_Å3_per_atom": 11.32, "density_g_per_cm3": 7.61, "formation_energy_eV_per_atom": -0.839, "band_gap_eV": 0.0, "magnetic_order": "none"}, "measured": ["Measured at an unlisted temperature: a = 3.298 Å, b = 8.724 Å and c = 3.166 Å (Acta Chemica Scandinavica, 1950; COD 1511254). The relaxed volume is 0.6% smaller. In the measured cell, the relaxed fractional coordinates put every atom within 0.03 Å of its measured place."], "notes_on_the_results": {"notes": ["Relaxed NbB: space group Cmcm, 4 atoms in the primitive cell, 11.32 Å³ per atom, 7.61 g/cm³", "Neighbours: Nb has 7 B (4 at 2.40, 2 at 2.43 and 1 at 2.57 Å) and 10 Nb at 2.92 to 3.29 Å. B has 2 B at 1.89 Å (114° apart) and 7 Nb (4 at 2.40, 2 at 2.43 and 1 at 2.57 Å).", "Formation energy: −0.839 eV per atom, from bcc Nb (space group Im-3m) and α-rhombohedral B (space group R-3m).", "Magnetism: no moments. No lower state came from starting with parallel spins.", "Band gap (vdW-DF-cx): none, so it is a metal. Its electrons could fill whole bands, but these overlap the next by at least 1.72 eV. The density of states at the Fermi level, averaged over about 0.1 eV, is 0.24 per eV per atom."]}, "run_times": {"this_calculation": ["VASP, vdW-DF-cx single point, 3 runs (4 atoms, light settings): from 22 s (480 k-points) to 37 s (480 k-points, spin-polarised) on 16 vCPUs (AMD EPYC), summing to 84 s.", "The learned potential PET-OMat, finite-difference Hessian to precondition DFT's relaxation, 2 runs (4 atoms): 5 s each on 4 vCPUs (AMD EPYC).", "VASP, vdW-DF-cx relaxation, 2 runs (4 atoms): 56 s (400 k-points, 3 steps) and 3.6 min (2,304 k-points, 4 steps) on 16 vCPUs (Intel Xeon).", "VASP, vdW-DF-cx single point with band energies (4 atoms, 972 k-points, bands at 375 k-points): 50 s on 16 vCPUs (Intel Xeon).", "Together these used 1.8 vCPU-hours."]}}